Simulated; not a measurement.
{"formula": "FeB2O4", "space_group": "P-1", "property": "phonon spectrum", "method": {"name": "harmonic phonons by finite displacements in r²SCAN+U", "program": "The DFT code for the forces and phonopy 4.13 for the interpolation, with our own scripts for the force constants and sums", "known_error": "In our tests of r²SCAN on magnetic insulators, mostly with a U, the highest optical frequency at Γ, without any longitudinal shift, was typically 1% from the measured one and at worst 35% (17 crystals), and the entropy, which lacks the spins' part, up to 22% too low (4)."}, "notes": ["The force constants are from frozen waves at 8 distinct wavevectors, on a superlattice that is at least 8 Å across.", "The LO–TO splitting is from Born charges and ε∞ found by perturbation theory with PBEsol+U, on the crystal as relaxed in PBEsol+U, with a U of 3.5 eV on Fe, so the longitudinal modes and the highest frequency are less sure than the rest.", "The optical frequencies at Γ are without the shift of the longitudinal modes.", "On a superlattice under 10 Å across the displacements may be off by 5% or more, since it has few of the long waves on which they rest.", "The sums over the modes are given whether or not the crystal survives to each temperature, and leave out anharmonicity, thermal expansion and the spins' part.", "An instability between the calculated wavevectors could be missed, as could a weak one to a uniform strain.", "The Debye temperature is that of a Debye spectrum with the same mean frequency, and can lie far from the usual one, which rests on the sound waves.", "The dispersion's lines are in the reciprocal axes of the conventional cell, and run from Γ up to the wave that doubles the primitive cell. A point with * is interpolated, which is least sure for the lowest branches, and can make a real mode imaginary. At ζ = 0 the longitudinal modes have their shift for that direction. On a superlattice under 10 Å across, a low mode with * can be off by half or more, as one was in our test of HfVGe.", "Wavevectors q are in the reciprocal axes of the conventional cell.", "The remaining notes are on the crystal's structure and ground state.", "In our tests on oxides, the gap in r²SCAN with a U missed measured ones by 0.5 eV on average, and was about as often too wide as too narrow.", "r²SCAN+U can choose the wrong magnetic order, or give one to a crystal that really has none.", "With a U, an order of the d orbitals can distort a crystal far more than it really does."], "caution": "Some of these results are doubtful; see the notes after them.", "values": {"has_imaginary_modes": false, "highest_frequency_cm-1": 1224, "optical_frequencies_at_gamma_cm-1": [167, 175, 204, 221, 232, 255, 282, 340, 347, 347, 380, 399, 424, 446, 451, 492, 562, 589, 601, 628, 640, 649, 698, 707, 732, 771, 790, 853, 855, 887, 932, 959, 974, 982, 1008, 1082, 1094, 1099, 1126], "highest_longitudinal_frequency_at_gamma_cm-1": 1220, "frequencies_at_zone_boundary_cm-1": {"q = (0, 1/2, 1/2)": [98, 121, 153, 161, 188, 199, 220, 244, 263, 283, 302, 344, 388, 390, 413, 418, 460, 494, 517, 542, 581, 611, 628, 655, 665, 690, 702, 726, 764, 777, 849, 857, 894, 968, 971, 975, 1010, 1059, 1067, 1104, 1137, 1153], "q = (0, 0, 1/2)": [118, 135, 155, 166, 191, 192, 210, 242, 260, 267, 299, 308, 348, 363, 425, 443, 486, 491, 553, 559, 580, 582, 607, 622, 625, 629, 753, 766, 816, 816, 843, 847, 904, 943, 961, 980, 1005, 1029, 1080, 1105, 1117, 1208], "q = (1/2, 1/2, 1/2)": [121, 136, 181, 182, 210, 214, 244, 246, 289, 291, 345, 348, 388, 395, 442, 443, 466, 471, 558, 563, 578, 580, 602, 619, 657, 660, 714, 716, 748, 759, 811, 819, 900, 903, 946, 949, 1073, 1083, 1124, 1138, 1170, 1179], "q = (0, 1/2, 0)": [122, 149, 156, 182, 187, 196, 224, 237, 257, 262, 291, 308, 344, 377, 435, 440, 493, 498, 554, 565, 586, 588, 605, 622, 625, 631, 735, 762, 806, 812, 836, 851, 934, 947, 956, 985, 1004, 1033, 1081, 1098, 1114, 1208], "q = (1/2, 0, 0)": [133, 134, 153, 170, 219, 220, 235, 242, 271, 291, 321, 323, 367, 367, 425, 426, 475, 476, 558, 558, 577, 581, 603, 623, 651, 654, 716, 718, 759, 773, 823, 826, 884, 896, 932, 947, 1060, 1078, 1123, 1126, 1203, 1204], "q = (1/2, 1/2, 0)": [133, 150, 173, 179, 182, 207, 231, 233, 264, 275, 330, 331, 414, 432, 434, 453, 485, 499, 504, 516, 600, 625, 627, 639, 642, 648, 687, 695, 751, 763, 804, 829, 863, 896, 943, 994, 1070, 1075, 1130, 1153, 1161, 1178], "q = (1/2, 0, 1/2)": [136, 138, 167, 182, 185, 220, 235, 235, 256, 261, 322, 322, 398, 433, 435, 455, 475, 503, 508, 511, 600, 623, 639, 640, 643, 648, 686, 693, 750, 766, 820, 827, 856, 882, 940, 999, 1052, 1082, 1130, 1147, 1154, 1202]}, "dispersion_cm-1": {"(ζ, 0, 0)": {"ζ = 0": [0, 0, 0, 167, 175, 204, 232, 255, 270, 282, 340, 347, 347, 380, 399, 424, 446, 451, 492, 562, 589, 601, 628, 643, 649, 698, 707, 741, 772, 790, 853, 855, 887, 935, 959, 974, 982, 1082, 1093, 1099, 1126, 1219], "ζ = 1/4*": [81, 104, 155, 168, 175, 204, 231, 248, 280, 297, 321, 322, 365, 389, 413, 429, 430, 481, 499, 560, 561, 603, 619, 633, 668, 690, 710, 750, 766, 776, 823, 842, 870, 905, 947, 964, 1019, 1096, 1110, 1116, 1153, 1218], "ζ = 1/2": [133, 134, 153, 170, 219, 220, 235, 242, 271, 291, 321, 323, 367, 367, 425, 426, 475, 476, 558, 558, 577, 581, 603, 623, 651, 654, 716, 718, 759, 773, 823, 826, 884, 896, 932, 947, 1060, 1078, 1123, 1126, 1203, 1204]}, "(0, ζ, 0)": {"ζ = 0": [0, 0, 0, 167, 175, 216, 232, 239, 282, 282, 340, 347, 353, 386, 399, 424, 446, 458, 492, 562, 589, 601, 628, 640, 649, 700, 707, 732, 790, 812, 853, 855, 896, 949, 972, 974, 1007, 1047, 1082, 1099, 1126, 1179], "ζ = 1/4*": [72, 94, 129, 165, 175, 212, 224, 240, 268, 270, 313, 344, 358, 375, 410, 437, 445, 498, 522, 557, 591, 596, 613, 628, 644, 651, 740, 748, 787, 815, 848, 851, 917, 948, 962, 978, 1006, 1041, 1085, 1096, 1117, 1195], "ζ = 1/2": [122, 149, 156, 182, 187, 196, 224, 237, 257, 262, 291, 308, 344, 377, 435, 440, 493, 498, 554, 565, 586, 588, 605, 622, 625, 631, 735, 762, 806, 812, 836, 851, 934, 947, 956, 985, 1004, 1033, 1081, 1098, 1114, 1208]}, "(0, 0, ζ)": {"ζ = 0": [0, 0, 0, 167, 175, 220, 229, 232, 282, 285, 341, 347, 354, 380, 399, 424, 446, 456, 492, 562, 589, 601, 628, 639, 649, 699, 707, 734, 790, 818, 853, 855, 900, 937, 964, 974, 1007, 1052, 1082, 1099, 1126, 1180], "ζ = 1/4*": [66, 92, 122, 166, 171, 209, 223, 241, 267, 275, 317, 329, 358, 367, 418, 438, 442, 492, 518, 557, 585, 602, 613, 630, 644, 648, 743, 749, 797, 820, 848, 852, 903, 945, 958, 978, 1006, 1039, 1085, 1103, 1118, 1196], "ζ = 1/2": [118, 135, 155, 166, 191, 192, 210, 242, 260, 267, 299, 308, 348, 363, 425, 443, 486, 491, 553, 559, 580, 582, 607, 622, 625, 629, 753, 766, 816, 816, 843, 847, 904, 943, 961, 980, 1005, 1029, 1080, 1105, 1117, 1208]}}, "density_of_states": {"bin_width_cm-1": 100, "percent_of_modes": [1, 11, 12, 8, 10, 8, 12, 8, 8, 7, 6, 8, 1]}, "mean_frequency_cm-1": 598, "mean_frequency_by_element_cm-1": {"Fe": 198, "B": 834, "O": 579}, "debye_temperature_of_the_mean_frequency_K": 1146, "widest_gap_cm-1": 0, "zero_point_energy_meV_per_atom": 111.1, "vibrational_free_energy_meV_per_atom": {"50 K": 111, "100 K": 111, "200 K": 107, "298 K": 98, "600 K": 44, "1000 K": -76}, "vibrational_entropy_J_per_K_mol_atoms": {"50 K": 0.3, "100 K": 1.8, "200 K": 6.2, "298 K": 10.8, "600 K": 22.9, "1000 K": 34.2}, "isochoric_heat_capacity_J_per_K_mol_atoms": {"50 K": 1.0, "100 K": 3.8, "200 K": 9.3, "298 K": 13.7, "600 K": 20.5, "1000 K": 23.1}, "isochoric_specific_heat_at_298_K_J_per_g_K": 0.678, "mean_on_site_force_constant_N_per_m": {"Fe": 155, "B": 495, "O": 378}, "rms_displacement_along_one_axis_at_298_K_Å": {"Fe": 0.071, "B": 0.063, "O": 0.065}, "rms_displacement_along_one_axis_at_0_K_Å": {"Fe": 0.042, "B": 0.049, "O": 0.049}, "rms_displacement_by_axis_at_298_K_Å": {"Fe": {"a": 0.067, "b": 0.069, "c": 0.069}, "B": {"a": 0.058, "b": 0.065, "c": 0.065}, "O": {"a": 0.062, "b": 0.067, "c": 0.067}}}, "structure": {"cell": {"a": 4.434, "b": 5.5, "c": 5.569, "alpha": 61.46, "beta": 74.77, "gamma": 74.45}, "sites": [["Fe", "2i", 0.245, 0.3428, 0.1626], ["B", "2i", 0.1225, 0.0789, 0.797], ["B", "2i", 0.379, 0.7047, 0.4184], ["O", "2i", 0.0211, 0.7976, 0.9957], ["O", "2i", 0.038, 0.7773, 0.4403], ["O", "2i", 0.4626, 0.0532, 0.728], ["O", "2i", 0.4785, 0.5084, 0.6975]], "relaxed_in": "r²SCAN+U (U = 2.5 eV on Fe)", "starting_structure": "a calculated one from the Materials Project"}, "ground_state": {"method": "r²SCAN+U", "program": "dft", "energy_above_hull_meV_per_atom": 17, "magnetic_order": "antiferromagnetic"}, "notes_on_the_results": {"notes": ["The zone's boundary is listed only where a wave doubles the cell. The softest mode there has 60% of its kinetic energy on O, 21% on Fe and 19% on B. O moves furthest.", "The spectrum has no gap wider than 6 cm⁻¹.", "The forces are those of its calculated antiferromagnetic order at 0 K.", "Its d or f orbitals are ordered, and how its modes split depends on which of their states the search found.", "The remaining notes are on the crystal's structure and ground state.", "The crystal's relaxation began in space group C2/c with 14 atoms in the primitive cell, and didn't keep that symmetry.", "Against the structure on which the magnetic orders were first compared, the lowest one's relaxation strains the crystal by up to 1.3% and shifts atoms by up to 0.05 Å."]}, "run_times": {"this_property": ["r²SCAN+U single point, 190 runs (spin-polarised): from 31 s (28 atoms, 96 k-points) to 4.2 min (56 atoms, 48 k-points) on 16 vCPUs (AMD EPYC), summing to 5.9 h.", "PBEsol+U single point, 3 runs (28 atoms, spin-polarised): from 9 s (48 k-points) to 40 s (210 k-points) on 16 vCPUs (AMD EPYC), summing to 63 s.", "PBEsol+U search for the lowest filling of the orbitals (28 atoms, 12 k-points, spin-polarised, light settings): 75 s on 4 vCPUs (AMD EPYC).", "PBEsol+U relaxation (28 atoms, 48 k-points, spin-polarised, 6 steps): 15 s on 16 vCPUs (AMD EPYC).", "PBEsol+U single point with band energies, 2 runs (28 atoms, 210 k-points, spin-polarised): 26 s (bands at 38 k-points) and 53 s (bands at 190 k-points) on 16 vCPUs (AMD EPYC).", "PBEsol+U DFPT permittivity and Born charges with their ground state (28 atoms, 48 k-points, spin-polarised): 5.2 min on 16 vCPUs (AMD EPYC).", "phonopy, phonon spectrum and thermal properties from given force constants (14 atoms): 27 s on 4 vCPUs (Intel Xeon).", "phonopy, phonon density of states from given force constants (14 atoms): 13 s on 4 vCPUs (Intel Xeon).", "phonopy, phonon dispersion from given force constants (14 atoms): 1 s on 4 vCPUs (Intel Xeon).", "Together these used 97 vCPU-hours."]}}